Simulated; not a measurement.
{"formula": "Tl3BSe3", "space_group": "P2_1/m", "property": "Seebeck coefficient against doping and temperature", "of": {"carriers": "holes"}, "method": {"name": "Boltzmann equation at a constant relaxation time, on HSE06's bands with spin–orbit coupling, as our own script fitted them to its levels and r²SCAN's", "program": "The DFT code and BoltzTraP2 26.3.1", "known_error": "In our tests on 16 doped crystals with gaps under 1 eV in r²SCAN, it missed 66 measured coefficients by 20 μV/K in the median, and nine in ten by under 70. Our checks add no k-points between the lines that a note describes, so a value can occasionally be off by several times what they show, above all where many bands cross near an edge, as in a supercell."}, "notes": ["Each mass is that of one parabolic band with as many holes and the same conductivity or Seebeck coefficient.", "The values without an axis are for grains of all orientations side by side. In so low a symmetry the axes are the conductivity's principal ones, which are found anew at each doping and temperature.", "While one sign of carrier conducts, the coefficient depends on how the relaxation time changes with energy, and not on its length. The second set of values has scattering in proportion to the density of states, which in doped crystals missed measurements by more, nearly always falling short, and sometimes had the wrong sign.", "The highest power factor is sought among the dopings of 10¹⁷ to 10²¹ per cm³ that give the coefficient the carriers' own sign, and leave the Fermi level within 0.5 eV of the gap.", "Doping only moves the Fermi level in the static crystal's bands, which is crude at 10²¹ per cm³. Phonon drag and polarons are left out, and whether the crystal can be so doped or so heated isn't calculated.", "The remaining notes are on the crystal's structure and ground state.", "Without spin–orbit coupling, a narrow gap in r²SCAN+rVV10 of a compound of Sb, Te, Hg or Tl can be too wide as well as too narrow.", "With spin–orbit coupling a gap in r²SCAN+rVV10 is usually too narrow, so it needn't be nearer the real one than the gap without."], "caution": "Some of these results are doubtful; see the notes after them.", "values": {"net_doping_per_cm3": [1e+18, 1e+19, 1e+20, 1e+21], "seebeck_coefficient_microvolt_per_K": {"300 K": [466, 271, 98, 28], "600 K": [550, 353, 167, 56], "900 K": [588, 409, 220, 83]}, "seebeck_coefficient_with_scattering_by_density_of_states_microvolt_per_K": {"300 K": [428, 236, 71, -7], "600 K": [506, 309, 120, -8], "900 K": [535, 351, 158, 3]}, "seebeck_coefficient_by_axis_microvolt_per_K": {"best conducting": {"300 K": [469, 274, 99, 24], "600 K": [553, 356, 169, 48], "900 K": [598, 409, 218, 72]}, "second": {"300 K": [462, 266, 91, 32], "600 K": [539, 342, 154, 62], "900 K": [568, 396, 206, 88]}, "third": {"300 K": [468, 275, 114, 39], "600 K": [578, 381, 199, 77], "900 K": [605, 452, 263, 112]}}, "conductivity_over_relaxation_time_1e18_per_ohm_m_s": {"300 K": [0.06, 0.59, 5.5, 36], "600 K": [0.054, 0.54, 5.1, 34], "900 K": [0.049, 0.48, 4.5, 31]}, "conductivity_over_relaxation_time_by_axis_1e18_per_ohm_m_s": {"best conducting": {"300 K": [0.098, 0.97, 9.2, 63], "600 K": [0.09, 0.9, 8.6, 57], "900 K": [0.081, 0.8, 7.6, 50]}, "second": {"300 K": [0.067, 0.66, 5.9, 28], "600 K": [0.057, 0.57, 5.1, 28], "900 K": [0.049, 0.47, 4.3, 26]}, "third": {"300 K": [0.015, 0.15, 1.4, 17], "600 K": [0.015, 0.15, 1.5, 16], "900 K": [0.016, 0.16, 1.6, 15]}}, "undoped_seebeck_coefficient_microvolt_per_K": {"600 K": -130, "900 K": -95}, "undoped_seebeck_coefficient_with_scattering_by_density_of_states_microvolt_per_K": {"600 K": null, "900 K": -21}, "undoped_seebeck_coefficient_by_axis_microvolt_per_K": {"best conducting": {"600 K": -304, "900 K": -248}, "second": {"600 K": 195, "900 K": 159}, "third": {"600 K": -444, "900 K": -299}}, "undoped_conductivity_over_relaxation_time_1e18_per_ohm_m_s": {"600 K": 0.00016, "900 K": 0.01}, "undoped_conductivity_over_relaxation_time_by_axis_1e18_per_ohm_m_s": {"best conducting": {"600 K": 0.00021, "900 K": 0.013}, "second": {"600 K": 0.00019, "900 K": 0.012}, "third": {"600 K": 8.8e-05, "900 K": 0.0057}}, "undoped_carriers_of_each_sign_per_cm3": {"600 K": 1300000000000000.0, "900 K": 9.5e+16}, "fermi_level_below_the_valence_band_top_eV": {"300 K": [-0.08, -0.01, 0.08, 0.36], "600 K": [-0.21, -0.09, 0.06, 0.34], "900 K": [-0.36, -0.18, 0.01, 0.31]}, "conductivity_mass_in_electron_masses": {"300 K": [0.47, 0.48, 0.51, 0.78], "600 K": [0.52, 0.52, 0.55, 0.83], "900 K": [0.59, 0.59, 0.62, 0.92]}, "seebeck_mass_in_electron_masses": {"300 K": [0.81, 0.81, 0.75, 0.95], "600 K": [0.78, 0.78, 0.77, 0.95], "900 K": [0.8, 0.8, 0.82, 0.97]}, "highest_power_factor_over_relaxation_time_1e10_W_per_m_K2_s": {"300 K": 5.9, "600 K": 14, "900 K": 25}, "doping_at_that_power_factor_per_cm3": {"300 K": 4e+19, "600 K": 1e+20, "900 K": 3e+20}, "seebeck_coefficient_at_that_power_factor_microvolt_per_K": {"300 K": 155, "600 K": 145, "900 K": 140}, "gap_of_these_bands_eV": 1.1}, "structure": {"cell": {"a": 5.546, "b": 10.098, "c": 6.832, "beta": 97.01}, "sites": [["Tl", "2e", 0.1921, 0.25, 0.0201], ["Tl", "4f", 0.2679, 0.5571, 0.6672], ["B", "2e", 0.6071, 0.25, 0.7389], ["Se", "2e", 0.3106, 0.25, 0.5519], ["Se", "4f", 0.2456, 0.5822, 0.1669]], "relaxed_in": "r²SCAN+rVV10", "starting_structure": "a measured one from the Crystallography Open Database"}, "ground_state": {"method": "r²SCAN+rVV10", "program": "dft", "energy_above_hull_meV_per_atom": 0, "magnetic_order": "none"}, "notes_on_the_results": {"notes": ["The bands are r²SCAN's, corrected by a fit to HSE06's own levels at 37 k-points. Near the edges the fit misses a point that is left out of it by about 4 meV, on average.", "The bands have a gap of 1.10 eV, against a gap of 0.95 eV in r²SCAN with spin–orbit coupling.", "Within 0.3 eV of their top, the valence bands have maxima at a point near k = (0.11, 0, −0.43) (2 valleys) and at the zone-boundary point k = (0, 0.5, 0.5) (one valley, 0.25 eV lower). Here k is in the reciprocal axes of the conventional cell. Valleys with a barrier of under 15 meV between them count as one. Where two bands cross, the interpolation can make the crossing look like a valley.", "The sums count the calculated bands' states within 1.2 eV of the band edges, with BoltzTraP2's limit on the Fermi function's argument (fd._FD_XMAX) set to 60. For the second set, our script finds the mean squared velocity at each energy in bins of 0.005 meV, on up to eight randomly shifted k-meshes.", "BoltzTraP2 interpolated the bands from 1,157 k-points that symmetry leaves distinct, and misses further points near the edges by about 2 meV. The crystal's lattice planes lie up to 10.1 Å apart, so each k-point near a band edge was put on a line of 12 across the zone, at right angles to those planes. As a check, the sums were repeated with lines of half as many, and with a Fourier series that is smoother from one line to the next, each time with other random shifts. That changes the given tables of Seebeck coefficients and conductivities by 4% or less, with a coefficient's size taken as at least 86 μV/K and at most 500. Any that it changes by over 5%, or doesn't give, is null, as is an axis's coefficient wherever its conductivity is. So is any mass or power factor that rests on one, or itself changes by over 10%, or whose best doping isn't settled.", "The undoped crystal's own electrons and holes change the coefficient by 10 μV/K or more up to 10¹⁸ per cm³ at 900 K, and the second set's often at heavier doping and lower temperature too. Those values hang on the gap, and on giving electrons and holes the same relaxation time.", "The undoped values hang on the gap, and the coefficient above all on the assumption that electrons and holes have the same relaxation time. At 600 and 900 K they hold only for a perfect crystal, since a real one's defects can outnumber so few carriers. At 300 K so few carriers cross the gap that they aren't given."]}, "run_times": {"this_property": ["r²SCAN single point (14 atoms, 24 k-points): 13 s on 4 vCPUs (AMD EPYC).", "r²SCAN single point (14 atoms, 108 k-points): 11 s on 16 vCPUs (AMD EPYC).", "r²SCAN single point with band energies, 3 runs (14 atoms, 24 k-points): from 10 s (bands at 57 k-points) to 13 s (bands at 78 k-points) on 16 vCPUs (AMD EPYC), summing to 33 s.", "r²SCAN+SOC single point with band energies, 9 runs (14 atoms, 24 k-points): from 9 s (bands at 5 k-points) to 1.9 min (bands at 64 k-points) on 16 vCPUs, summing to 7.6 min.", "Gaussian-process model of a hybrid's correction to the bands, 3 runs: 1 to 3 s each on 4 vCPUs (AMD EPYC), summing to 6 s.", "HSE06+SOC single point with band energies, 3 runs (14 atoms, 12 k-points, light settings): from 1.8 min to 2.2 min (both of those: bands at 9 k-points) on 32 vCPUs (Intel Xeon), summing to 5.9 min.", "r²SCAN+SOC single point with band energies, 9 runs (14 atoms, 24 k-points, bands at 82 k-points): 73 s to 3.3 min each on 16 vCPUs (Intel Xeon), summing to 17 min.", "BoltzTraP2, band interpolation and Boltzmann transport, 3 runs (14 atoms, 10 bands): from 16 s to 25 s (both of those: 1,157 irreducible k-points) on 4 vCPUs (AMD EPYC), summing to 59 s.", "BoltzTraP2, band interpolation and search for valleys (14 atoms, 10 bands, 425 irreducible k-points): 6 s on 4 vCPUs (AMD EPYC).", "Together these used 9.9 vCPU-hours."]}}